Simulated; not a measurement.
{"formula": "K2Au2UTe4", "space_group": "C2/m", "property": "effective masses", "method": {"name": "r²SCAN+rVV10 without spin–orbit coupling or phonons, as the bare bands' conductivity masses, averaged over each edge's carriers at 300 K", "program": "The DFT code and BoltzTraP2 26.3.1"}, "notes": ["A carrier's mass is the harmonic mean over directions.", "The distance to the next band is the least at one k-point, among the states within 0.1 eV of the edge.", "The moments are held in their order, which a real crystal may have lost at 300 K. Another order, even of nearly the same energy, can halve or double a heavy mass.", "Values are capped at 50 mₑ. A heavier mass is only rough, and the interpolation's noise can make it far too light.", "In reality an actinide's 5f bands are much changed by spin–orbit coupling and by correlation, which are left out, so the figures for any edge that is made of them are only a rough guide.", "The remaining notes are on the crystal's structure and ground state.", "A partly filled 5f shell has several states in r²SCAN, and a calculation can end in one that is up to 0.1 eV per atom above the lowest, with another gap and another ranking of the magnetic orders.", "The ground state's moments on uranium are the spins alone, without the orbital moments that spin–orbit coupling brings. The real moments on uranium, and their order, may be quite different, or they may vanish.", "The ground state's band edges weren't searched for again with spin–orbit coupling, so its gap with that may be too wide. The ground state's two gaps alone don't show whether spin–orbit coupling has inverted the bands.", "Without spin–orbit coupling, a narrow gap in r²SCAN+rVV10 of a compound of Sb, Te, Hg or Tl can be too wide as well as too narrow.", "r²SCAN+rVV10 can choose the wrong magnetic order, or give one to a crystal that really has none."], "caution": "Some of these results are doubtful; see the notes after them.", "structure": {"cell": {"a": 15.878, "b": 4.432, "c": 8.414, "beta": 110.15}, "sites": [["K", "4i", 0.1326, 0, 0.5794], ["Au", "4i", 0.3214, 0, 0.0062], ["U", "2a", 0, 0, 0], ["Te", "4i", 0.2002, 0, 0.207], ["Te", "4i", 0.4888, 0, 0.2503]], "relaxed_in": "r²SCAN+rVV10", "starting_structure": "a calculated one from the Alexandria database"}, "values": {"electron_mass_mₑ": 6.4, "electron_masses_by_direction_mₑ": {"along b": 2.6, "along a": 13, "normal to the ab plane": "over 50"}, "electron_density_of_states_mass_mₑ": 7.0, "effective_density_of_conduction_states_at_300_K_per_cm3": 4.7e+20, "distance_to_the_next_conduction_band_of_its_spin_eV": 0.18, "hole_mass_mₑ": 0.64, "hole_masses_by_direction_mₑ": {"along b": 0.23, "at 7° from a": 3.4, "at 7° from the normal to the ab plane": 13}, "hole_density_of_states_mass_mₑ": 1.5, "effective_density_of_valence_states_at_300_K_per_cm3": 4.5e+19, "distance_to_the_next_valence_band_of_its_spin_eV": 0.06}, "ground_state": {"method": "r²SCAN+rVV10", "program": "dft", "energy_above_hull_meV_per_atom": 25, "magnetic_order": "antiferromagnetic"}, "notes_on_the_results": {"notes": ["Electrons: 2.59 mₑ along b, 12.9 along a and 540 normal to the ab plane, with a harmonic mean of 6.45. Their density-of-states mass, with all bands and valleys, is 7.04 mₑ. At the edge's own wavevector, the next band of its spin lies 0.29 eV higher. Among the states within 0.1 eV of the edge, that vertical distance falls to about 0.18 eV.", "The gap of these bands, 0.29 eV, is well under HSE06's, 0.93, so a light band's mass is probably too light.", "The magnetic cell is twice as large as the crystal's primitive cell. That folds the bands, so the next band can be the same one, brought from another wavevector."], "on_the_method": {"known_error": "We have no test on magnets or on bands as narrow as its electrons', whose masses depend strongly on the functional, and whose real carriers often hop as small polarons."}}, "run_times": {"this_property": ["r²SCAN+rVV10 single point with band energies, 7 runs (18 atoms, 80 k-points, spin-polarised): from 3.1 min (bands at 1 k-point) to 17 min (bands at 250 k-points) on 16 vCPUs (Intel Xeon), summing to 64 min.", "BoltzTraP2, band interpolation and Boltzmann transport (18 atoms, 12 bands, 735 irreducible k-points): 40 s on 4 vCPUs (AMD EPYC).", "Together these used 17 vCPU-hours."]}}